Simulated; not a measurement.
{"formula": "LiTiSi2O6", "space_group": "C2/c", "property": "a calculation that gave no result", "of": {"calculation": "magnetocrystalline anisotropy", "settings": {"functional": "r2SCAN", "self-consistent": false}}, "method": {"name": "magnetocrystalline anisotropy, for the crystal as relaxed in r²SCAN+U (U = 1.4 eV on Ti)", "program": "dft"}, "notes": ["The remaining notes are on the crystal's structure and ground state.", "The measured crystal that matches it was made under high pressure, and may be only metastable at normal pressure.", "r²SCAN+U can choose the wrong magnetic order, or give one to a crystal that really has none.", "A U can give moments to a compound with one d electron that really has none, as it does the metal SrVO₃, and VO₂, whose ions really pair."], "caution": "The crystal's structure or ground state is in some doubt; see the notes after the results.", "structure": {"cell": {"a": 9.617, "b": 8.88, "c": 5.335, "beta": 109.93}, "sites": [["Li", "4e", 0, 0.2503, 0.25], ["Ti", "4e", 0, 0.5987, 0.25], ["Si", "8f", 0.1992, 0.088, 0.7266], ["O", "8f", 0.1193, 0.4159, 0.1586], ["O", "8f", 0.1255, 0.2513, 0.6559], ["O", "8f", 0.1433, -0.0079, 0.4498]], "relaxed_in": "r²SCAN+U (U = 1.4 eV on Ti)", "starting_structure": "a calculated one from the Materials Project"}, "ground_state": {"method": "r²SCAN+U", "program": "dft", "energy_above_hull_meV_per_atom": 0, "magnetic_order": "ferromagnetic", "kind_of_order_is_decided_in_this_method": false}, "notes_on_the_results": {"notes": ["The anisotropy is not settled, since second variation couldn't be solved, and self-consistent runs alone aren't made for an order of so low a symmetry. The finest k-mesh has 75 points, with a smearing of 0.05 eV.", "The remaining notes are on the crystal's structure and ground state.", "The magnetic order is undecided, since the lowest states are too close to rank with confidence."]}, "run_times": {"this_calculation": ["r²SCAN single point with force-theorem magnetic anisotropy, stopped by an error (20 atoms, 45 k-points, spin-polarised): 19 s on 16 vCPUs (AMD EPYC).", "r²SCAN single point (20 atoms, 45 k-points, spin-polarised): 28 s on 4 vCPUs (AMD EPYC).", "r²SCAN single point (20 atoms, 75 k-points, spin-polarised): 15 s on 16 vCPUs (AMD EPYC).", "pymatgen, Ewald sums of magnetic dipoles: 2 s on 4 vCPUs (AMD EPYC).", "Together these used 11 vCPU-minutes."]}}